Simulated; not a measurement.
{"formula": "TiWAl6", "space_group": "P4/mmm", "property": "relaxed structure and formation energy", "method": {"name": "r²SCAN", "program": "dft", "known_error": "On alloys and other crystals with few anions or none in our tests, it missed measured formation enthalpies by 0.05 eV per atom and volumes by 1.5% on average. Its competing phases and elements may have used any of our builds. Put on one zero, their energies agreed within 0.13 meV per atom in nine of ten, but about one magnetic run in fifty ended in another state."}, "notes": ["A learned potential took the relaxation's first steps, and DFT finished it. No distortion of lower symmetry was looked for, except any that an order of spins or orbitals brings, so the crystal may be unstable against one.", "The values with spin–orbit coupling rest on a further run, with no atom moved. All the others leave it out.", "The hull is built from a list of measured and predicted phases of these elements, in the same method. Most of those were relaxed by a learned potential and then loosely by DFT, which in a few left the potential's cell as it was.", "In our tests the cohesive energies of 22 transition metals missed by 0.4 eV per atom on average, and a compound carries its elements' errors in proportion.", "The states at the Fermi level are averaged over about 0.1 eV.", "A label such as Al1 counts that element's sites, in the structure's order.", "The formation energy is relative to ω-Ti (lower in r²SCAN than its usual form), bcc W and fcc Al.", "Our list of phases has no other structure of this formula, so none was compared."], "structure": {"cell": {"a": 3.798, "c": 8.392}, "sites": [["Ti", "1a", 0, 0, 0], ["W", "1d", 0.5, 0.5, 0.5], ["Al", "1b", 0, 0, 0.5], ["Al", "1c", 0.5, 0.5, 0], ["Al", "4i", 0, 0.5, 0.2491]], "relaxed_in": "r²SCAN", "before_relaxation": {"source": "a calculated one, made by putting other elements into a structure from the Materials Project or the Crystallography Open Database and relaxing it with the learned potential PET-OMat", "space_group": "P4/mmm", "cell": {"a": 3.821, "c": 8.44}, "sites": [["Ti", "1a", 0, 0, 0], ["W", "1d", 0.5, 0.5, 0.5], ["Al", "1b", 0, 0, 0.5], ["Al", "1c", 0.5, 0.5, 0], ["Al", "4i", 0, 0.5, 0.2497]]}}, "values": {"formation_energy_eV_per_atom": -0.315, "energy_above_hull_meV_per_atom": 5, "cohesive_energy_eV_per_atom": 4.59, "band_gap_eV": 0.0, "states_at_fermi_level_per_eV_per_atom": 0.25, "unenhanced_sommerfeld_coefficient_mJ_per_K2_per_mol_of_atoms": 0.6, "density_g_per_cm3": 5.4, "volume_Å3_per_atom": 15.13, "magnetic_order": "none", "formation_energy_with_spin_orbit_eV_per_atom": -0.306, "band_gap_with_spin_orbit_eV": 0.0, "states_at_fermi_level_with_spin_orbit_per_eV_per_atom": 0.24, "dimensions_of_bonding": 3, "is_polar": false, "nearest_neighbours_Å": {"Al–Al": 2.69, "Ti–Al": 2.69, "W–Al": 2.69}, "neighbours": {"Ti": "12 Al (4 at 2.69 and 8 at 2.82 Å) [cuboctahedron]", "W": "12 Al (4 at 2.69 and 8 at 2.84 Å) [cuboctahedron]", "Al1": "4 W at 2.69 Å and 8 Al at 2.84 Å [cuboctahedron]", "Al2": "4 Ti at 2.69 Å and 8 Al at 2.82 Å [cuboctahedron]", "Al3": "8 Al (4 at 2.69, 2 at 2.82 and 2 at 2.84 Å), 2 Ti at 2.82 Å and 2 W at 2.84 Å [cuboctahedron]"}, "shortest_distances_of_other_pairs_Å": {"Ti–Ti": 3.8, "W–W": 3.8}, "lowest_mixture_of_other_formulas": [{"formula": "TiAl3", "space_group": "I4/mmm", "share_of_atoms": 0.5, "formation_energy_eV_per_atom": -0.44}, {"formula": "WAl3", "space_group": "C2/m", "share_of_atoms": 0.5, "formation_energy_eV_per_atom": -0.199, "structure_is_by_analogy": true}], "energy_above_that_mixture_meV_per_atom": 5}, "notes_on_the_results": {"notes": ["The relaxed crystal is itself among the listed phases, one built by analogy with a form of TiMoAl₆.", "No lower state came from starting with parallel or opposed spins.", "Its electrons could fill whole bands, but these overlap the next by at least 0.88 eV."]}, "run_times": {"relaxation_and_ground_state": ["r²SCAN single point, 10 runs: from 5 s (8 atoms, 72 k-points, spin-polarised) to 17 s (16 atoms, 196 k-points, spin-polarised, light settings) on 4 vCPUs (AMD EPYC), summing to 97 s.", "r²SCAN single point (16 atoms, 150 k-points, spin-polarised, light settings): 8 s on 16 vCPUs (AMD EPYC).", "r²SCAN relaxation (8 atoms, 294 k-points, 6 steps): 13 s on 4 vCPUs (AMD EPYC).", "r²SCAN single point with band energies (8 atoms, 384 k-points, bands at 178 k-points): 11 s on 4 vCPUs (AMD EPYC).", "r²SCAN single point with density of states (8 atoms, 144 k-points, 1,152-point k-mesh for the density of states): 13 s on 4 vCPUs (AMD EPYC).", "r²SCAN+SOC single point with density of states (8 atoms, 144 k-points, 1,152-point k-mesh for the density of states): 13 s on 16 vCPUs (AMD EPYC).", "Together these used 15 vCPU-minutes."]}}